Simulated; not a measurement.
{"series": "The residual resistivity of amorphous Rh–Ta", "what_changes": "the share of Ta", "about": "These values are gathered from the members' own records, and the series may have further members that aren't given here. A pair of members is compared in the methods that have both. The methods disagree on it if two put it in opposite orders, each by more than any stated margin, and it's otherwise too close to tell if one is within that margin. Signs are counted likewise. A percentage is null where the mean size is within the margin. Agreement between methods doesn't show that they're right.", "quantities": [{"quantity": "the residual resistivity, in µΩ·cm", "methods_and_checks": ["The Kubo–Greenwood formula on plane-wave DFT in VASP, with our own extrapolation from an added scattering rate η to none, in three glasses of about 140 atoms that a learned potential quenched, with their atoms at rest after relaxations by a learned potential and then PBEsol. The cells' scatter leaves a value unsure by several per cent or more, in all the methods alike, so close members' order is unsure. We haven't tested the size of the glass's cell, or the speed of its quench. This method missed its lab check on glasses. r²SCAN (or PBEsol, for one with moments) was off by a factor of 1.5 on average, where our limit for passing is 1.35, against the measured resistivities of 14 amorphous alloys of transition metals with Si, Al or N. It was too low for 12 of them, and sevenfold too low for the richest in Si. It also put two of Ti with Si in the wrong order, among three pairs that differ only in composition. All were of two elements, only one had N, and none had Cu, Ru, Rh, Ir, B, C, O or two transition metals."], "members": [{"member": "35.0 at.% Ta", "r²SCAN": 170.0, "PBEsol": 166.0, "LDA": 164.0}, {"member": "65.0 at.% Ta", "r²SCAN": 141.0, "PBEsol": 134.0, "LDA": 130.0}], "agreement": {"margin": 10.0, "all methods": {"on_each_member's_sign": {"agree": 2, "disagree": 0}, "on_each_pair's_order": {"agree": 1, "disagree": 0}}, "PBEsol against r²SCAN": {"on_each_member's_sign": {"agree": 2, "disagree": 0}, "on_each_pair's_order": {"agree": 1, "disagree": 0}, "mean_difference": -5.5, "mean_absolute_difference_as_percent_of_the_mean_size": 3.5, "mean_absolute_difference_in_changes_between_members_as_percent_of_their_mean_size": 10.3}, "LDA against r²SCAN": {"on_each_member's_sign": {"agree": 2, "disagree": 0}, "on_each_pair's_order": {"agree": 1, "disagree": 0}, "mean_difference": -8.5, "mean_absolute_difference_as_percent_of_the_mean_size": 5.5, "mean_absolute_difference_in_changes_between_members_as_percent_of_their_mean_size": 17.2}}}]}